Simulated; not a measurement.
{"formula": "ZnSnSb2", "space_group": "I-42d", "property": "the electronic and static permittivities, Born charges and optical vibrations at Γ", "method": {"name": "the dielectric response, starting from the crystal as relaxed in HSE06+D3", "program": "our DFT code", "as_run": ["Our DFT code calculated the response to a field and the vibrations at Γ by perturbation theory in HSE06+D3, for the relaxed crystal. The force constants come from a coarser k-mesh than usual, and are corrected by the change that r²SCAN shows between the two."], "in_general": "Perturbation theory gives the electronic permittivity and, except in most magnets, the Born charges. Where it can't take the ground state's functional, another stands in. Harmonic vibrations give the ions' part. Against measurements, r²SCAN's electronic permittivity was typically 5% off (HSE06's 2%), at worst 31% high or 66% low, and the top frequency 3%. Across 120 crystals, r²SCAN's static permittivity was typically 4% off below 20, and 21% above. Our DFT code gives the electrons' response and force constants. A repeat uses VASP. Our own scripts take slopes where runs give only forces or Berry phases, impose symmetry and sum rules, find the modes, and apply Gonze and Lee's formulas."}, "notes": ["Our DFT code calculated the response to a field and the vibrations at Γ by perturbation theory in HSE06+D3, for the relaxed crystal. The force constants come from a coarser k-mesh than usual, and are corrected by the change that r²SCAN shows between the two."], "caution": "Some of these results are doubtful; see the notes after them.", "structure": {"cell": {"a": 6.215, "c": 12.475}, "sites": [["Zn", "4a", 0, 0, 0], ["Sn", "4b", 0, 0, 0.5], ["Sb", "8d", 0.2262, 0.25, 0.125]], "relaxed_in": "HSE06+D3", "starting_structure": "a calculated one from the Materials Project"}, "values": {"electronic_permittivity": null, "static_permittivity": null, "refractive_index": null, "birefringence": null, "lowest_optical_vibration_at_Γ_in_cm⁻¹": null, "highest_vibration_at_Γ_without_the_longitudinal_shift_in_cm⁻¹": null, "highest_vibration_at_Γ_with_the_longitudinal_shift_in_cm⁻¹": null}, "notes_on_the_results": {"notes": ["This tool's values are printed only as calculated, and are too unsure to count as results. The response to a field didn't converge with the k-points of our usual mesh, and no finer one was run.", "Electronic permittivity ε∞, with the ions held: 12.11 in the plane of a and b and 12.12 along c, with a mean of 12.11. Well below the gap and above the vibrations, the mean gives a refractive index of 3.480, and the birefringence is 0.001, with the higher index for a field along c.", "Born charges in e, as means over directions: Zn +1.63, Sn +1.61, Sb −1.62 (principal values −2.16, −1.47 and −1.22).", "Static permittivity, with the ions free and the cell held: 13.2 in the plane of a and b and 13.3 along c, with a mean of 13.2. Of the 1.09 that the ions add to the mean, 0.63 comes from the vibration at 207 cm⁻¹ (kinetic energy 42% Sb, 39% Zn and 19% Sn) and 0.27 from that at 216 cm⁻¹ (57% Zn and 42% Sb). The polar vibrations' mean frequency, weighted by what each adds and taken over inverse squares, is 191 cm⁻¹. That leaves out those under 69 cm⁻¹, which together add only 0.04.", "Optical vibrations at Γ, without the longitudinal shift, in cm⁻¹: 45* (×2), 66*, 69* (×2), 70, 142, 143, 158, 161* (×2), 180, 197* (×2), 198*, 201* (×2), 205, 207* (×2), 216*. Those marked * are infrared-active. The lowest one's kinetic energy is 52% Sb, 26% Sn and 22% Zn, and the highest one's 57% Zn and 42% Sb. With the field that a long polar wave brings, the highest frequency in any direction is 224 cm⁻¹."], "on_the_method": {"caveats": ["This tool's values are printed only as calculated, and are too unsure to count as results."]}}, "run_times": {"this_calculation": ["Our DFT code, HSE06+D3 DFPT Γ-point phonons with their ground state (8 atoms, 32 k-points): 14 min on 16 vCPUs (AMD EPYC).", "Our DFT code, r²SCAN DFPT Γ-point phonons with their ground state (8 atoms, 32 k-points): 2.8 min on 4 vCPUs (AMD EPYC).", "Our DFT code, r²SCAN DFPT Γ-point phonons with their ground state (8 atoms, 147 k-points): 2.4 min on 16 vCPUs (AMD EPYC).", "Our DFT code, HSE06 single point (8 atoms, 32 k-points): 39 s on 16 vCPUs (AMD EPYC).", "Our DFT code, HSE06 DFPT permittivity and Born charges with their ground state (8 atoms, 32 k-points): 6.8 min on 16 vCPUs (AMD EPYC).", "Together these used 6.6 vCPU-hours."]}}